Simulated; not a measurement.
{"title": "Selective deposition: a molecule's loss from a full layer of hexyne [3-hexyne] on bare cubic TaN(100), distorted, by H₂O [water]", "notation": "A star marks what is bound to the surface. Where an atom or a bond is called the face's, it may be the layer's.", "scope": "Only a few sorts of loss were searched, and “the by-product” is whatever leaves the layer. The co-reactant has to react within the layer. Any that splits elsewhere on the metal and diffuses in is left out. No other isomer of what leaves was searched.", "series": [{"series": "Selective deposition: a molecule's loss from a layer of hexyne [3-hexyne] on each surface, by H₂O [water]", "what_changes": "the surface"}, {"series": "Selective deposition: a molecule's loss from a layer of each inhibitor on bare cubic TaN(100), distorted, by H₂O [water]", "what_changes": "the inhibitor"}, {"series": "Selective deposition: a molecule's loss from a layer of hexyne [3-hexyne] on bare cubic TaN(100), distorted, by each co-reactant", "what_changes": "the co-reactant"}], "method": {"slab": "The slab was cut from the bulk crystal, with 3 atomic layers. The lowest is held at the bulk's places. The best arrangements from annealing with the learned potential PET-MAD-S were at most 0.01 eV lower in DFT. It carries a layer of C₆H₉ from hexyne, held by C–Ta bonds (hexyne → C₆H₉* + ½ H₂), with 5 in the cell, or 3.2 per nm². Learned potentials proposed that packing, and it's full by our own criterion. For each sort of loss up to three molecules were tried, from the half that the potential finds better held (or the nearest pairs, for a disulfide), and the easiest is given. A weaker one may go sooner, and the last ones later. For this record DFT relaxed all but the 32 held atoms of the slab's 171 (Ta₄₈C₃₀H₄₅N₄₈), in a periodic cell of 12.41 by 12.41 Å at 90° (1.54 nm²) that is 25 Å high.", "dft": "Plane-wave PAW DFT, with a cutoff of 540 eV (around which the plane waves fade out), a 3×3 mesh of k-points centred on Γ, Gaussian smearing of 0.2 eV and a dipole correction. Each gas is one molecule in a box, at the same cutoff. Structures were converged on r²SCAN+rVV10's own forces, to 0.03 eV/Å unless a doubt says otherwise, by our optimiser, in which a learned potential only chooses the next point. Each energy is then a single point with a search for lower electronic states, magnetic ones included. The values in optB88-vdW, rev-vdW-DF2 and RPBE are such single points on r²SCAN+rVV10's structures, and not those methods' own minima or saddles. RPBE has no dispersion term, so can put a state that dispersion binds, as it does a large adsorbed molecule, far too high.", "search_for_poses": "The bound state is the lowest unreacted one that the searches for reactions met, so only places near the reacting sites were tried.", "search_for_reactions": "The sorts of reaction were chosen by rule, from the molecule's groups and the face's sites. Each was searched with the potential PET-MAD (PET-MAD-S 1.6, learned from r²SCAN without spin), with D3(BJ) added, from many docked starts at a few sites of each kind, by climbing from half-made bonds and by driving them. It would flatten this face, so its forces on the face's atoms were shifted to vanish at DFT's structure. DFT followed the likeliest paths of the likeliest sorts, going by their tops and by how firmly their products are held. A product is its own path's, and a lower one may lie at another site. A saddle has a negative curvature in DFT, and was followed down on both sides. No barrier was searched for between the gas, the bound state and a path's own start. A lower path, or another reaction altogether, may exist.", "warnings": "The optimiser's points go through the program's interface for dynamics, which can warn of a trajectory's energy whenever the search jumps to an unrelated structure. A real change of electronic state at a given structure shows against its single point, and is then listed as a doubt.", "states": "All of these are r²SCAN+rVV10's, unless a key names another method. An atom's number is its place in the cell, and a bonded neighbour is any atom within about 1.3 times the sum of the covalent radii, which at a saddle can be a mere contact. Energies count from the surface before the step, with any arriving gas far away. An imaginary wavenumber is from DFT's curvature along a direction that the optimiser's model gave, so its size is a lower limit. Atoms' moments are Hirshfeld's. Where a molecule has no bound empty level, its LUMO is a state of its box. A d band's centre is taken from 10 eV below the Fermi level to 5 eV above. The dipole is the whole cell's, and is positive where its positive end is on top. Lists of vibrations hold the other atoms still, and so can give a smaller imaginary one. Positions are those of the molecule and the atoms that hold it, with the vacuum along +z."}, "known_errors": ["This method's transition states missed our check against measurements: r²SCAN+rVV10 put 18 of 19, mostly of small molecules on silicon and metals, lower against the gas than experiments do, and was off by 0.38 eV on average (76% of their mean size, or 3.7 decades in a rate at 250 °C), and rev-vdW-DF2 by 0.30 eV (59%). A second check judged r²SCAN+rVV10's mean errors by pass marks that we fixed beforehand. Its measurements are mostly of small molecules, and its desorptions mostly of weakly bound ones, near 200 K. The 55 free-energy barriers to desorption from metals were 22% off, mostly too high, which passes, but is no better than guessing one value for all (rev-vdW-DF2 was 30% off, mostly too low, and misses). Without Au and Ag r²SCAN+rVV10's error is 32%, which would miss. The 31 on bare oxides and graphite were 18% off, which passes (rev-vdW-DF2 was 29% off, and misses). The 20 prefactors of desorption were 1.5 decades off, mostly too high, which only just passes, but is no better than guessing one value for all. The 16 free-energy barriers to a first reaction on metals were 26% off, mostly too low, which misses (rev-vdW-DF2 was 26% off, mostly too low, and misses). The 14 free-energy barriers to a layer's decomposition on metals were 51% off, mostly too high, which misses, and is no better than guessing one value for all (rev-vdW-DF2 was 50% off, and misses). The worst was four times too high, in a perfect layer that left its fragments no free site, and 3 more layers gave no value. The 10 chances that a precursor reacts at a collision were 4.2 decades off, too high in 8, which misses, and is no better than guessing one value for all (rev-vdW-DF2 was 4.0 decades off, too high in 8, and misses). About half of those references are our estimates from the dose that saturates a face, whereas the calculation is for its best site. The 12 chances that H₂ or CH₄ reacts at a collision with a metal were 1.6 decades off, too high in 12, which passes (rev-vdW-DF2 was 1.0 decades off, too high in 10, and passes). The 43 full layers' densities were 27% off, which misses. On metals the outcome was right for 42 of 43 molecules that react on heating, and 18 of 27 that leave whole, which misses. Another 5 of its slowest cases hadn't ended. No rate was checked for a precursor of Mo, Ru or Hf, on a native oxide, or for any precursor on a layer.", "Outside the rates, energies are electronic ones, extrapolated to no smearing, with no zero-point, thermal or entropy terms and no spin–orbit coupling. They hold for this slab and coverage, and the slab's size wasn't varied for this case.", "The layer is one small, perfect patch, and its neighbours' rearranging adds noise to every energy. A molecule beside a gap, a step or an earlier loss may go much sooner. One that has made further bonds to the face or to its neighbours, which this layer leaves out, may go much later.", "These are calculated steps on ideal slabs, and no forecast of whether or where a film grows, even where the methods agree. A rule that we built on such steps called 22 of 50 published cases of selective deposition rightly (44%), where always saying “no selectivity” gets 25.", "The TaN(100) slab isn't in its lowest form. The values here count from the slab as it was prepared, unless they say otherwise. We didn't test whether a state has taken a lower form.", "Our TaN(100) has only three planes, which may be too few. "], "doubts": ["Real cubic TaN has vacancies. This perfect, thin slab distorts, which lifts one top N in four and lowers the energy by about 0.17 eV for each top Ta. That pattern is this cell's, not a measured one, and an adsorbate can change it.", "Some of these results are doubtful; see the notes after them."], "binding": {"value": {"quantity": "adsorption energy, which is negative where it binds. With its sign turned it's the barrier to desorption, if none lies in the way of adsorption", "eV": {"r²SCAN+rVV10": -1.23, "optB88-vdW": -1.03, "rev-vdW-DF2": -1.01, "RPBE": -0.2}, "agreement": "The slab's 3 methods with dispersion agree on the sign, and span 0.22 eV, or 18% of r²SCAN+rVV10's value. RPBE, without dispersion, has the same sign as r²SCAN+rVV10."}, "held_by": "1 bond between its O and the face's Ta", "shortest_distances_Å": {"its O to the face's Ta": 2.21}, "states": {"the surface alone": {"bonded_neighbours_Å": {"Ta66": "N50 2.10, N82 2.16, N81 2.17, N94 2.19, N93 2.24"}, "bader_charges_e": {"Ta66": 1.93}, "moments_muB": {"cell": 0.6, "Ta66": 0.07}, "work_function_eV": 3.27, "d_band_centres_from_the_fermi_level_eV": {"Ta66": -0.24}, "dipole_e_Å": 0.21}, "the free molecule": {"bonded_neighbours_Å": {"O172": "H173 0.96, H174 0.96", "H174": "O172 0.96"}, "bader_charges_e": {"O172": -1.13, "H174": 0.57}, "homo_lumo_gap_eV": {"r²SCAN+rVV10": 7.22}}, "the bound molecule": {"bonded_neighbours_Å": {"Ta66": "N81 2.17, N82 2.18, N50 2.19, N94 2.21, N93 2.25, O172 2.21", "O172": "H174 0.97, H173 0.98, Ta66 2.21", "H174": "O172 0.97"}, "bader_charges_e": {"Ta66": 2.03, "O172": -1.24, "H174": 0.62, "sum over the atoms from the gas": 0.0}, "moments_muB": {"cell": -1.1, "Ta66": -0.01, "O172": 0.0, "H174": 0.0}, "work_function_eV": 3.1, "dipole_e_Å": 0.32}}, "vibrations": {"method": "r²SCAN+rVV10, harmonic, with imaginary wavenumbers written as negative", "moving_atoms": "H2O", "zero_point_energy_less_the_reactants_eV": 0.11, "wavenumbers_per_cm": [3581, 3482, 1500, 765, 540, 375, 354, 267, 201]}, "positions_Å": "N50 17.06 7.54 8.03; Ta66 17.13 7.79 10.20; N81 18.58 6.18 10.39; N82 18.66 9.34 10.39; N93 15.59 6.17 10.40; N94 15.51 9.29 10.36; O172 17.24 7.81 12.40; H173 16.89 8.64 12.79; H174 16.84 7.03 12.81"}, "notes_on_the_binding": ["In optB88-vdW the atoms' moments differ much from r²SCAN+rVV10's in the surface alone and the bound molecule.", "In rev-vdW-DF2 the atoms' moments differ much from r²SCAN+rVV10's in the surface alone and the bound molecule.", "In RPBE the atoms' moments differ much from r²SCAN+rVV10's in the surface alone and the bound molecule."], "reactions": [{"sort": "the group's replacement by the co-reactant", "equation": "C₆H₉* + H₂O → hexyne + OH* (path 1 of 2)", "reacting_bonds": {"where_the_path's_search_began": "at a Ta atom bonded to one C and five N, for the first molecule that was tried", "bonds_to_form": ["H173–C127"], "bonds_to_break": ["O172–H173"], "pairs_that_the_search_drew_together": ["O172–Ta69"], "bonds_free_to_break_or_stay": ["C127–Ta69", "C129–Ta65", "C130–Ta65"]}, "outcome": "One saddle was found on the path.", "doubts": ["Some of these results are doubtful; see the notes after them."], "values": [{"quantity": "barrier, from the bound molecule to the highest saddle", "eV": {"r²SCAN+rVV10": 0.65, "optB88-vdW": 0.64, "rev-vdW-DF2": 0.62, "RPBE": 0.62}, "agreement": "The slab's 3 methods with dispersion span 0.03 eV, or 5% of r²SCAN+rVV10's value."}, {"quantity": "energy of the highest saddle, from the reactants apart", "eV": {"r²SCAN+rVV10": -0.59, "optB88-vdW": -0.39, "rev-vdW-DF2": -0.39, "RPBE": 0.43}, "agreement": "The slab's 3 methods with dispersion agree on the sign, and span 0.20 eV, or 34% of r²SCAN+rVV10's value. RPBE, without dispersion, has the opposite sign to r²SCAN+rVV10."}, {"quantity": "reaction energy with all the products on the surface, from the reactants apart", "eV": {"r²SCAN+rVV10": -1.76, "optB88-vdW": -1.7, "rev-vdW-DF2": -1.6, "RPBE": -1.24}, "agreement": "The slab's 3 methods with dispersion agree on the sign, and span 0.16 eV, or 9% of r²SCAN+rVV10's value. RPBE, without dispersion, has the same sign as r²SCAN+rVV10."}, {"quantity": "reaction energy with the by-product in the gas, from the reactants apart", "eV": {"r²SCAN+rVV10": 0.16, "optB88-vdW": 0.13, "rev-vdW-DF2": -0.01, "RPBE": -1.58}, "agreement": "The slab's 3 methods with dispersion lie on both sides of zero, and span 0.17 eV, or 106% of r²SCAN+rVV10's value. RPBE, without dispersion, has the opposite sign to r²SCAN+rVV10."}, {"quantity": "desorption energy of the by-product, which includes the surface's relaxation afterwards, with no barrier searched for", "eV": {"r²SCAN+rVV10": 1.93, "optB88-vdW": 1.83, "rev-vdW-DF2": 1.59, "RPBE": -0.34}, "agreement": "The slab's 3 methods with dispersion agree on the sign, and span 0.34 eV, or 18% of r²SCAN+rVV10's value. RPBE, without dispersion, has the opposite sign to r²SCAN+rVV10."}], "notes": ["In optB88-vdW the atoms' moments differ much from r²SCAN+rVV10's in the surface before the step, the path's start, the saddle, the path's end and the surface after the step.", "In rev-vdW-DF2 the atoms' moments differ much from r²SCAN+rVV10's in the surface before the step, the path's start, the saddle, the path's end and the surface after the step.", "In RPBE the atoms' moments differ much from r²SCAN+rVV10's in the surface before the step and the saddle."], "states": [{"state": "the path's start", "is": "a minimum", "energy_eV": -0.93, "lengths_Å": {"H173–C127": 2.7, "O172–H173": 0.97, "O172–Ta69": 2.22, "C127–Ta69": 3.79, "C129–Ta65": 2.07, "C130–Ta65": 2.11}, "bonded_neighbours_Å": {"Ta65": "N93 2.06, N81 2.15, N84 2.29, N96 2.39, N49 2.70, C129 2.07, C130 2.11", "Ta69": "N53 2.15, N88 2.21, N81 2.22, N85 2.24, N84 2.25, O172 2.22", "C127": "H133 1.10, H134 1.10, C128 1.55, Ta70 2.26", "C129": "C130 1.33, C128 1.50, Ta65 2.07", "C130": "C129 1.33, C131 1.49, Ta65 2.11", "O172": "H173 0.97, H174 0.98, Ta69 2.22", "H173": "O172 0.97"}, "bader_charges_e": {"Ta65": 2.24, "Ta69": 1.95, "C127": -0.35, "C129": -0.5, "C130": -0.38, "O172": -1.22, "H173": 0.62, "sum over the atoms from the gas": 0.01}, "moments_muB": {"cell": -0.5, "Ta65": 0.0, "Ta69": 0.0, "C127": 0.0, "C129": 0.0, "C130": 0.0, "O172": 0.0, "H173": 0.0}, "work_function_eV": 3.13, "dipole_e_Å": 0.28, "other_bonds_since_the_reactants": "Ta70–C127 formed"}, {"state": "the saddle", "is": "a saddle", "energy_eV": -0.59, "lengths_Å": {"H173–C127": 1.43, "O172–H173": 1.2, "O172–Ta69": 2.11, "C127–Ta69": 3.73, "C129–Ta65": 2.06, "C130–Ta65": 2.11}, "angles_deg": {"O172–H173–C127": 161, "Ta69–C127–H173": 28}, "imaginary_wavenumber_per_cm": 1076, "bonded_neighbours_Å": {"Ta65": "C129 2.06, C130 2.11, N93 2.06, N81 2.16, N84 2.31, N96 2.36, N49 2.70", "Ta69": "O172 2.11, N53 2.18, N88 2.20, N81 2.23, N85 2.25, N84 2.25", "C127": "H133 1.09, H134 1.10, C128 1.55, Ta70 2.46", "C129": "C130 1.33, C128 1.50, Ta65 2.06", "C130": "C129 1.33, C131 1.49, Ta65 2.11", "O172": "H174 0.97, H173 1.20, Ta69 2.11", "H173": "O172 1.20"}, "bader_charges_e": {"Ta65": 2.24, "Ta69": 2.03, "C127": -0.43, "C129": -0.47, "C130": -0.38, "O172": -1.21, "H173": 0.5}, "moments_muB": {"cell": 2.02, "Ta65": 0.0, "Ta69": 0.0, "C127": 0.0, "C129": 0.0, "C130": 0.0, "O172": 0.0, "H173": 0.0}, "work_function_eV": 3.17, "dipole_e_Å": 0.22, "other_bonds_since_the_reactants": "Ta70–C127 formed"}, {"state": "the path's end", "is": "a minimum", "energy_eV": -1.76, "lengths_Å": {"H173–C127": 1.09, "O172–H173": 2.45, "O172–Ta69": 1.96, "C127–Ta69": 4.86, "C129–Ta65": 2.07, "C130–Ta65": 2.1}, "bonded_neighbours_Å": {"Ta65": "C129 2.07, C130 2.10, N93 2.07, N81 2.20, N84 2.33, N96 2.37", "Ta69": "O172 1.96, N81 2.19, N84 2.20, N85 2.24, N88 2.24, N53 2.26", "C127": "H133 1.09, H173 1.09, H134 1.09, C128 1.53", "C129": "C130 1.33, C128 1.49, Ta65 2.07", "C130": "C129 1.33, C131 1.49, Ta65 2.10", "O172": "H174 0.97, Ta69 1.96", "H173": "C127 1.09"}, "bader_charges_e": {"Ta65": 2.24, "Ta69": 2.29, "C127": 0.03, "C129": -0.47, "C130": -0.4, "O172": -1.2, "H173": 0.02}, "moments_muB": {"cell": 0.99, "Ta65": 0.0, "Ta69": 0.0, "C127": 0.0, "C129": 0.0, "C130": 0.0, "O172": 0.0, "H173": 0.0}, "work_function_eV": 3.23, "dipole_e_Å": 0.22}, {"state": "the surface after the step", "is": "a minimum", "lengths_Å": {"O172–Ta69": 1.95}, "bonded_neighbours_Å": {"Ta65": "N49 2.09, N93 2.15, N81 2.18, N84 2.21, N96 2.24", "Ta69": "O172 1.95, N81 2.19, N84 2.20, N85 2.23, N53 2.31, N88 2.32", "O172": "H174 0.96, Ta69 1.95"}, "bader_charges_e": {"Ta65": 1.92, "Ta69": 2.21, "O172": -1.19}, "moments_muB": {"cell": 1.16, "Ta65": 0.06, "Ta69": 0.0, "O172": 0.0}, "work_function_eV": 3.26, "dipole_e_Å": 0.21}, {"state": "the leaving gas", "is": "a molecule of C₆H₁₀", "lengths_Å": {"H173–C127": 1.09}, "bonded_neighbours_Å": {"C127": "H133 1.09, H173 1.09, H134 1.09, C128 1.53", "C129": "C130 1.21, C128 1.45", "C130": "C129 1.21, C131 1.45", "H173": "C127 1.09"}, "bader_charges_e": {"C127": 0.06, "C129": -0.21, "C130": -0.21, "H173": -0.01}, "homo_lumo_gap_eV": {"r²SCAN+rVV10": 5.93}}], "vibrations_at_its_top": {"method": "r²SCAN+rVV10, harmonic, with imaginary wavenumbers written as negative", "moving_atoms": "C6H11O", "zero_point_energy_less_the_reactants_eV": -0.03, "wavenumbers_per_cm": [3665, 3090, 3085, 3047, 3038, 3012, 3001, 2983, 2976, 2737, 1692, 1600, 1493, 1487, 1473, 1456, 1439, 1387, 1334, 1316, 1281, 1275, 1175, 1140, 1093, 1080, 1072, 1058, 975, 948, 884, 842, 826, 767, 732, 697, 624, 591, 514, 465, 441, 393, 340, 298, 261, 246, 244, 218, 214, 151, 134, 110, 56, -1078]}, "positions_Å": {"the saddle": "N49 4.65 4.79 8.16; N53 7.78 4.47 8.05; Ta65 4.68 4.81 10.86; Ta69 7.87 4.69 10.22; Ta70 7.81 7.63 10.30; N81 6.21 6.19 10.22; N84 6.20 3.18 10.29; N85 9.45 6.26 10.52; N88 9.31 3.04 10.36; N93 3.20 6.16 10.36; N96 3.14 3.09 10.32; C127 7.17 7.41 12.67; C128 5.66 7.19 12.98; C129 5.09 5.87 12.58; C130 4.34 4.84 12.94; C131 3.68 4.41 14.21; C132 3.83 5.40 15.36; H133 7.74 7.19 13.58; H134 7.36 8.49 12.56; H135 5.09 7.99 12.46; H136 5.45 7.42 14.04; H137 2.62 4.21 14.01; H138 4.09 3.43 14.50; H139 3.39 6.36 15.11; H140 4.88 5.56 15.60; H141 3.33 5.03 16.26; O172 7.82 4.93 12.32; H173 7.66 6.11 12.32; H174 6.99 4.59 12.70", "the surface after the step": "N49 4.62 4.87 8.11; N53 7.78 4.50 8.14; Ta65 4.72 4.72 10.19; Ta69 7.68 4.73 10.44; N81 6.15 6.27 10.76; N84 6.22 3.10 10.30; N85 9.35 6.21 10.37; N88 9.30 3.08 10.34; N93 3.19 6.18 10.54; N96 3.16 3.12 10.29; O172 7.73 4.63 12.39; H174 7.15 5.22 12.87"}, "notes_on_the_results": {"doubts": ["The single point of the surface before the step has a force of 0.25 eV/Å, where the run that made its structure had 0.02. That run had no spin, and the single point has moments.", "The program warned of the electronic state or energy of the surface before the step (changed order).", "The single point of the path's start has a force of 0.23 eV/Å, where the run that made its structure had 0.03. That run had no spin, and the single point has moments.", "The single point of the saddle has a force of 0.24 eV/Å, where the run that made its structure had 0.02. That run had no spin, and the single point has moments.", "The single point of the path's end has a force of 0.26 eV/Å, where the run that made its structure had 0.02. That run had no spin, and the single point has moments.", "The program warned of the electronic state or energy of the path's end (changed order).", "The single point of the surface after the step has a force of 0.19 eV/Å, where the run that made its structure had 0.03. That run had no spin, and the single point has moments."]}}, {"sort": "the group's replacement by the co-reactant", "equation": "C₆H₉* + H₂O → hexyne + OH* (path 2 of 2)", "reacting_bonds": {"where_the_path's_search_began": "at a Ta atom bonded to five N, for the first molecule that was tried", "bonds_to_form": ["H173–C127"], "bonds_to_break": ["O172–H173"], "pairs_that_the_search_drew_together": ["O172–Ta70"], "bonds_free_to_break_or_stay": ["C127–Ta69", "C129–Ta65", "C130–Ta65"]}, "outcome": "One saddle was found on the path.", "doubts": ["Some of these results are doubtful; see the notes after them."], "values": [{"quantity": "barrier, from the bound molecule to the highest saddle", "eV": {"r²SCAN+rVV10": 0.41, "optB88-vdW": 0.34, "rev-vdW-DF2": 0.36, "RPBE": 0.07}, "agreement": "The slab's 3 methods with dispersion span 0.07 eV, or 17% of r²SCAN+rVV10's value."}, {"quantity": "energy of the highest saddle, from the reactants apart", "eV": {"r²SCAN+rVV10": -0.83, "optB88-vdW": -0.7, "rev-vdW-DF2": -0.66, "RPBE": -0.13}, "agreement": "The slab's 3 methods with dispersion agree on the sign, and span 0.17 eV, or 20% of r²SCAN+rVV10's value. RPBE, without dispersion, has the same sign as r²SCAN+rVV10."}, {"quantity": "reaction energy with all the products on the surface, from the reactants apart", "eV": {"r²SCAN+rVV10": -1.78, "optB88-vdW": -1.68, "rev-vdW-DF2": -1.54, "RPBE": -1.15}, "agreement": "The slab's 3 methods with dispersion agree on the sign, and span 0.24 eV, or 13% of r²SCAN+rVV10's value. RPBE, without dispersion, has the same sign as r²SCAN+rVV10."}, {"quantity": "reaction energy with the by-product in the gas, from the reactants apart", "eV": {"r²SCAN+rVV10": 0.35, "optB88-vdW": 0.26, "rev-vdW-DF2": 0.13, "RPBE": -1.83}, "agreement": "The slab's 3 methods with dispersion agree on the sign, and span 0.22 eV, or 63% of r²SCAN+rVV10's value. RPBE, without dispersion, has the opposite sign to r²SCAN+rVV10."}, {"quantity": "desorption energy of the by-product, which includes the surface's relaxation afterwards, with no barrier searched for", "eV": {"r²SCAN+rVV10": 2.12, "optB88-vdW": 1.93, "rev-vdW-DF2": 1.67, "RPBE": -0.68}, "agreement": "The slab's 3 methods with dispersion agree on the sign, and span 0.45 eV, or 21% of r²SCAN+rVV10's value. RPBE, without dispersion, has the opposite sign to r²SCAN+rVV10."}], "notes": ["In optB88-vdW the atoms' moments differ much from r²SCAN+rVV10's in the surface before the step, the saddle, the path's end, the adsorbed complex and the surface after the step.", "In rev-vdW-DF2 the atoms' moments differ much from r²SCAN+rVV10's in the surface before the step, the saddle, the path's end, the adsorbed complex and the surface after the step.", "In RPBE the atoms' moments differ much from r²SCAN+rVV10's in the surface before the step, the path's end and the adsorbed complex."], "states": [{"state": "the saddle", "is": "a saddle", "energy_eV": -0.83, "lengths_Å": {"H173–C127": 1.46, "O172–H173": 1.17, "O172–Ta70": 2.12, "C127–Ta69": 2.4, "C129–Ta65": 2.03, "C130–Ta65": 2.1}, "angles_deg": {"O172–H173–C127": 164, "Ta69–C127–H173": 76}, "imaginary_wavenumber_per_cm": 930, "bonded_neighbours_Å": {"Ta65": "C129 2.03, C130 2.10, N93 2.12, N81 2.22, N96 2.23, N84 2.29, N49 2.73", "Ta69": "N81 2.18, N85 2.24, N53 2.25, N88 2.28, N84 2.28, C127 2.40", "Ta70": "O172 2.12, N85 2.18, N86 2.18, N54 2.20, N81 2.26, N82 2.27", "C127": "H134 1.09, H133 1.10, C128 1.53, Ta69 2.40", "C129": "C130 1.33, C128 1.48, Ta65 2.03", "C130": "C129 1.33, C131 1.49, Ta65 2.10", "O172": "H174 0.97, H173 1.17, Ta70 2.12", "H173": "O172 1.17"}, "bader_charges_e": {"Ta65": 2.28, "Ta69": 1.95, "Ta70": 2.06, "C127": -0.45, "C129": -0.45, "C130": -0.39, "O172": -1.2, "H173": 0.51}, "moments_muB": {"cell": 1.1, "Ta65": 0.01, "Ta69": 0.0, "Ta70": 0.0, "C127": 0.0, "C129": 0.0, "C130": 0.0, "O172": 0.0, "H173": 0.0}, "work_function_eV": 3.22, "dipole_e_Å": 0.24}, {"state": "the path's end", "is": "a minimum", "energy_eV": -1.78, "lengths_Å": {"H173–C127": 1.1, "O172–H173": 2.24, "O172–Ta70": 1.96, "C127–Ta69": 2.81, "C129–Ta65": 2.04, "C130–Ta65": 2.09}, "bonded_neighbours_Å": {"Ta65": "C129 2.04, C130 2.09, N93 2.11, N81 2.22, N96 2.25, N84 2.29, N49 2.73", "Ta69": "N53 2.16, N81 2.19, N85 2.23, N88 2.26, N84 2.29", "Ta70": "O172 1.96, N86 2.18, N85 2.18, N54 2.25, N81 2.26, N82 2.27", "C127": "H134 1.09, H133 1.10, H173 1.10, C128 1.52", "C129": "C130 1.33, C128 1.48, Ta65 2.04", "C130": "C129 1.33, C131 1.49, Ta65 2.09", "O172": "H174 0.96, Ta70 1.96", "H173": "C127 1.10"}, "bader_charges_e": {"Ta65": 2.29, "Ta69": 1.84, "Ta70": 2.27, "C127": -0.03, "C129": -0.44, "C130": -0.4, "O172": -1.19, "H173": -0.01}, "moments_muB": {"cell": 1.53, "Ta65": 0.01, "Ta69": 0.01, "Ta70": 0.0, "C127": 0.0, "C129": 0.0, "C130": 0.0, "O172": 0.0, "H173": 0.0}, "work_function_eV": 3.21, "dipole_e_Å": 0.25}, {"state": "the surface after the step", "is": "a minimum", "lengths_Å": {"O172–Ta70": 1.95}, "bonded_neighbours_Å": {"Ta65": "N49 2.07, N93 2.11, N81 2.13, N84 2.21, N96 2.23", "Ta69": "N53 2.11, N81 2.18, N84 2.22, N85 2.22, N88 2.27", "Ta70": "O172 1.95, N85 2.16, N81 2.19, N86 2.25, N82 2.27, N54 2.34", "O172": "H174 0.96, Ta70 1.95"}, "bader_charges_e": {"Ta65": 2.01, "Ta69": 1.81, "Ta70": 2.26, "O172": -1.18}, "moments_muB": {"cell": 0.38, "Ta65": 0.06, "Ta69": -0.02, "Ta70": 0.01, "O172": 0.0}, "work_function_eV": 3.4, "dipole_e_Å": 0.15}], "notes_on_the_results": {"doubts": ["Another proposed path, which might be lower, came to nothing in DFT. The path has a hump, at which no saddle was found.", "The single point of the surface before the step has a force of 0.25 eV/Å, where the run that made its structure had 0.02. That run had no spin, and the single point has moments.", "The program warned of the electronic state or energy of the surface before the step (changed order).", "The single point of the path's start, whose energy is the one used, lies 0.06 eV below the run that made its structure, so the two are probably in different electronic states.", "The program warned of the electronic state or energy of the path's start (changed order).", "The single point of the saddle has a force of 0.30 eV/Å, where the run that made its structure had 0.02. That run had no spin, and the single point has moments.", "The program warned of the electronic state or energy of the saddle (changed order).", "The single point of the path's end has a force of 0.27 eV/Å, where the run that made its structure had 0.01. That run had no spin, and the single point has moments.", "The program warned of the electronic state or energy of the path's end (changed order).", "The single point of the adsorbed complex has a force of 0.26 eV/Å, where the run that made its structure had 0.03. That run had no spin, and the single point has moments.", "The single point of the surface after the step, whose energy is the one used, lies 0.05 eV below the run that made its structure, so the two are probably in different electronic states.", "The program warned of the electronic state or energy of the surface after the step (changed order)."]}}], "rates": {"about": "Rates are by transition-state theory, from each named method's energies on r²SCAN+rVV10's structures, with a value for each temperature. The spread is the range of the methods' logarithms. rev-vdW-DF2 and optB88-vdW are close kin, so their agreement shows little. Gases are ideal, with their translation, rigid rotation, symmetry number and spin. Calculated vibrations are r²SCAN+rVV10's harmonic ones, of the whole molecule and of the surface's light atoms that it engages. A small imaginary one counts as real, and any under 50 cm⁻¹ is raised to that. Estimated vibrations come from a rule of ours, which turns a gas's rigid motions into soft vibrations and is fitted to calculated ones, so their prefactors are only typical ones. On 919 calculated states, most of them outside that fit, it misses the free energy's thermal part by 12% on average (about 13-fold in a rate at 280 °C), and by far more with bulky ligands, so it's shifted to match a like calculated state where there is one. Every site is taken to cover 0.2 nm², to match the calculated one, to ignore its neighbours and to trap each molecule that strikes it while it's empty. Desorption follows from that by detailed balance. “At once” marks a constant over kT/h, about 10¹³ s⁻¹, where this theory fails and no spread is given. A reaction's rate is how fast an unreacted site is converted for good, if that were its only reaction. A layer's group that leaves as a molecule counts as lost only once it's in the gas. The rate includes the wait for a molecule, so it can't exceed the collisions, and methods that all reach that limit may still differ on the barrier. Tunnelling, other conformers and a weakly bound molecule's free gliding are left out, so the spread isn't the whole error. These are single steps on an ideal face, and not rates of growth.", "celsius": [150, 250, 350, 450], "gas_pressure_Pa": 10, "log10_collisions_with_a_site_per_second": [4.8, 4.7, 4.7, 4.7], "the_whole_molecule": {"vibrations": "calculated", "entropy_of_adsorption_J_per_mol_K_at_250_C_and_1_bar": -156, "desorption": {"log10_prefactor_per_second_at_250_C": 16.7, "arrhenius_activation_energy_eV_at_250_C": {"r²SCAN+rVV10": 1.14, "rev-vdW-DF2": 0.91, "optB88-vdW": 0.93}, "log10_rate_constant_per_second": {"r²SCAN+rVV10": [3.1, 5.7, 7.5, 8.7], "rev-vdW-DF2": [5.8, 7.9, 9.3, 10.3], "optB88-vdW": [5.5, 7.7, 9.1, 10.1], "spread": [2.7, 2.2, 1.8, 1.6]}}, "log10_share_of_sites_taken_if_it_did_not_react": {"r²SCAN+rVV10": [0.0, -1.0, -2.8, -4.1], "rev-vdW-DF2": [-1.0, -3.2, -4.6, -5.6], "optB88-vdW": [-0.8, -2.9, -4.4, -5.5], "spread": [1.0, 2.2, 1.8, 1.5]}}, "reactions": [{"equation": "C₆H₉* + H₂O → hexyne + OH* (path 1 of 2)", "vibrations": "calculated", "over_its_transition_state_from_the_bound_molecule": {"log10_prefactor_per_second_at_250_C": 12.7, "arrhenius_activation_energy_eV_at_250_C": {"r²SCAN+rVV10": 0.51, "rev-vdW-DF2": 0.49, "optB88-vdW": 0.51}, "log10_rate_constant_per_second": {"r²SCAN+rVV10": [6.5, 7.7, 8.5, 9.1], "rev-vdW-DF2": [6.8, 7.9, 8.7, 9.3], "optB88-vdW": [6.5, 7.7, 8.5, 9.1], "spread": [0.3, 0.2, 0.2, 0.2]}}, "log10_reverse_rate_constant_per_second": {"r²SCAN+rVV10": [-0.7, 1.7, 3.3, 4.4], "rev-vdW-DF2": [-1.1, 1.3, 3.0, 4.2], "optB88-vdW": [-2.3, 0.3, 2.2, 3.5], "spread": [1.6, 1.4, 1.1, 0.9]}, "desorption_of_its_by_product": {"log10_prefactor_per_second_at_250_C": 19.4, "arrhenius_activation_energy_eV_at_250_C": {"r²SCAN+rVV10": 1.85, "rev-vdW-DF2": 1.52, "optB88-vdW": 1.75}, "log10_rate_constant_per_second": {"r²SCAN+rVV10": [-2.7, 1.5, 4.4, 6.4], "rev-vdW-DF2": [1.3, 4.8, 7.1, 8.7], "optB88-vdW": [-1.5, 2.5, 5.2, 7.1], "spread": [4.0, 3.3, 2.7, 2.3]}}, "log10_chance_that_a_colliding_molecule_reacts_before_it_leaves": {"r²SCAN+rVV10": [0.0, 0.0, 0.0, -0.2], "rev-vdW-DF2": [0.0, -0.3, -0.7, -1.1], "optB88-vdW": [0.0, -0.3, -0.7, -1.1], "spread": [0.0, 0.3, 0.7, 0.9]}, "log10_rate_per_site_per_second_if_it_were_the_only_reaction": {"r²SCAN+rVV10": [-2.7, 1.5, 4.2, 4.5], "rev-vdW-DF2": [1.3, 4.3, 4.0, 3.6], "optB88-vdW": [-1.5, 2.5, 4.0, 3.6], "spread": [4.0, 2.8, 0.2, 0.9]}}, {"equation": "C₆H₉* + H₂O → hexyne + OH* (path 2 of 2)", "vibrations": "calculated and estimated", "over_its_transition_state_from_the_bound_molecule": {"log10_prefactor_per_second_at_250_C": 12.4, "log10_rate_constant_per_second": {"r²SCAN+rVV10": [8.8, 9.5, 9.9, 10.3], "rev-vdW-DF2": [9.4, 10.0, 10.3, 10.6], "optB88-vdW": [9.6, 10.1, 10.5, 10.8], "spread": [0.8, 0.6, 0.6, 0.5]}}, "log10_rate_per_site_per_second_if_it_were_the_only_reaction": {"r²SCAN+rVV10": [-5.1, -0.4, 2.8, 4.5], "rev-vdW-DF2": [0.3, 3.9, 4.7, 4.5], "optB88-vdW": [-2.8, 1.5, 4.2, 4.6], "spread": [5.4, 4.3, 1.9, 0.1]}}]}, "notes_on_the_results": {"doubts": ["The layer is crowded, in that its weakest molecule gains 0.7 eV less than a lone one in r²SCAN+rVV10. Any one molecule's loss can relieve that, so a fast loss may only thin the layer.", "The single point of the surface alone has a force of 0.25 eV/Å, where the run that made its structure had 0.02. That run had no spin, and the single point has moments.", "The program warned of the electronic state or energy of the surface alone (changed order).", "The single point of the bound molecule has a force of 0.26 eV/Å, where the run that made its structure had 0.03. That run had no spin, and the single point has moments."]}, "run_times": ["r²SCAN+rVV10 relaxation, with the learned potential PET-MAD choosing the steps, 9 runs (158 to 174 atoms): 817 to 3,141 s each on 16 vCPUs (AMD EPYC, Intel Xeon).", "r²SCAN+rVV10 single point, with a search for lower electronic states, 15 runs (158 to 174 atoms): 3,203 to 7,285 s each on 32 vCPUs (AMD EPYC, Intel Xeon).", "r²SCAN+rVV10 relaxation of a molecule in the DFT code, with the learned potential PET-MAD choosing the steps, 3 runs (3 to 16 atoms): 14 to 41 s each on 8 vCPUs (AMD EPYC, Intel Xeon).", "r²SCAN+rVV10 single point of a molecule in the DFT code, with a search for lower electronic states, 3 runs (3 to 16 atoms): 15 to 55 s each on 8 vCPUs (AMD EPYC, Intel Xeon).", "search for the step's paths with the learned potential PET-MAD and D3(BJ) (174 atoms): 3,873 s on 32 vCPUs (Intel Xeon).", "r²SCAN+rVV10 search for saddles and their ends in the DFT code, with the learned potential PET-MAD choosing the steps, 2 runs (174 atoms): 6,140 to 32,912 s each on 16 vCPUs (AMD EPYC).", "anneals by molecular dynamics, and relaxations with a learned potential, and not DFT, 2 runs (158 atoms): 44 to 48 s each on one shared H100.", "rev-vdW-DF2 single point of a molecule in the DFT code, with a search for lower electronic states, 3 runs (3 to 16 atoms): 9 to 44 s each on 8 vCPUs (AMD EPYC).", "optB88-vdW single point of a molecule in the DFT code, with a search for lower electronic states, 3 runs (3 to 16 atoms): 16 to 46 s each on 8 vCPUs (AMD EPYC).", "RPBE single point of a molecule in the DFT code, with a search for lower electronic states, 3 runs (3 to 16 atoms): 6 to 33 s each on 8 vCPUs (AMD EPYC).", "rev-vdW-DF2 single point, with a search for lower electronic states (171 atoms): 1,483 s on 32 vCPUs (Intel Xeon).", "optB88-vdW single point, with a search for lower electronic states (171 atoms): 472 s on 32 vCPUs (AMD EPYC).", "RPBE single point, with a search for lower electronic states (171 atoms): 1,546 s on 32 vCPUs (AMD EPYC).", "rev-vdW-DF2 single points on 4 structures in the DFT code, with a search for lower electronic states, 2 runs (174 atoms): 2,033 to 3,774 s each on 32 vCPUs (AMD EPYC, Intel Xeon).", "optB88-vdW single points on 4 structures in the DFT code, with a search for lower electronic states, 2 runs (174 atoms): 3,797 to 3,821 s each on 32 vCPUs (Intel Xeon).", "RPBE single points on 4 structures in the DFT code, with a search for lower electronic states, 2 runs (174 atoms): 9,591 to 14,637 s each on 32 vCPUs (Intel Xeon).", "r²SCAN+rVV10 force constants by finite differences in the DFT code, 10 runs (158 to 174 atoms): 1,490 to 8,829 s each on 16 vCPUs (AMD EPYC, Intel Xeon).", "r²SCAN+rVV10 force constants by finite differences in the DFT code, 2 runs (3 to 16 atoms): 57 to 453 s each on 8 vCPUs (AMD EPYC)."]}